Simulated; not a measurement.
{"formula": "Ta3Sb(PO4)6", "space_group": "R3", "property": "Raman spectrum", "method": {"name": "harmonic modes at Γ, from force constants, Born charges and Raman tensors by perturbation theory in r²SCAN, with Placzek's formula for a powder's areas at 532 nm and 300 K, off resonance", "program": "The DFT code, with our own scripts for the modes, their symmetries and their areas", "known_error": "In our tests on 40 insulators, half of 110 measured Raman lines were met within 1.4%, and nine in ten within 7%; the line of largest area was the one that is measured strongest in 8 of 10 crystals (whose spectra we took from memory), and no efficiency was set against a measured one."}, "notes": ["Strongest means of largest area. Widths aren't calculated, and a narrow line may stand taller.", "Only a few kinds of bond are examined in naming a mode's motion, so it may also stretch others.", "Polar modes are given at their transverse frequencies, with only the Raman area that is scattered within about 15 cm⁻¹ of those. Their longitudinal and oblique waves scatter at other frequencies, and are left out of the lines, the total and the shares.", "Stability away from Γ wasn't calculated.", "The values leave out spin–orbit coupling.", "The remaining notes are on the crystal's structure and ground state.", "The gap in r²SCAN is typically 20 to 30% too narrow, by our tests."], "caution": "Some of these results are doubtful; see the notes after them.", "structure": {"cell": {"a": 8.726, "c": 22.379}, "sites": [["Ta", "3a", 0, 0, 0], ["Ta", "3a", 0, 0, 0.2175], ["Ta", "3a", 0, 0, 0.4986], ["Sb", "3a", 0, 0, 0.7191], ["P", "9b", 0.0006, 0.7153, 0.6074], ["P", "9b", 0.0235, 0.2802, 0.1077], ["O", "9b", 0.0204, 0.8249, 0.5507], ["O", "9b", 0.0458, 0.1951, 0.1646], ["O", "9b", 0.0753, 0.2074, 0.0529], ["O", "9b", 0.075, 0.494, 0.4365], ["O", "9b", 0.1501, 0.6848, 0.9294], ["O", "9b", 0.164, 0.4785, 0.1138], ["O", "9b", 0.1738, 0.7316, 0.3259], ["O", "9b", 0.1825, 0.729, 0.619]], "relaxed_in": "r²SCAN", "starting_structure": "a calculated one from the Materials Project"}, "values": {"lines_allowed_by_symmetry": 66, "strongest_line_cm-1": 1250, "strongest_line_percent_of_area": 36, "strongest_line_efficiency_1e-9_per_cm_per_sr": 360, "total_efficiency_1e-9_per_cm_per_sr": 1000, "lines": [{"frequency_cm-1": 70, "symmetry": "E", "area_percent_of_strongest": 2, "kinetic_energy_and_motion": "O 78%; turns PO₄ groups"}, {"frequency_cm-1": 77, "symmetry": "A", "area_percent_of_strongest": 15, "kinetic_energy_and_motion": "O 79%"}, {"frequency_cm-1": 83, "symmetry": "E", "area_percent_of_strongest": 1, "kinetic_energy_and_motion": "O 69%"}, {"frequency_cm-1": 97, "symmetry": "A", "area_percent_of_strongest": "<1", "kinetic_energy_and_motion": "Sb 45%, O 25%, Ta 24%"}, {"frequency_cm-1": 104, "symmetry": "E", "area_percent_of_strongest": 5, "kinetic_energy_and_motion": "O 45%, Sb 31%, Ta 18%"}, {"frequency_cm-1": 112, "symmetry": "A", "area_percent_of_strongest": 2, "kinetic_energy_and_motion": "Ta 56%, O 26%"}, {"frequency_cm-1": 121, "symmetry": "E", "area_percent_of_strongest": 3, "kinetic_energy_and_motion": "O 38%, Ta 29%, Sb 19%"}, {"frequency_cm-1": 132, "symmetry": "E", "area_percent_of_strongest": "<1", "kinetic_energy_and_motion": "O 57%, Ta 28%"}, {"frequency_cm-1": 143, "symmetry": "A", "area_percent_of_strongest": 4, "kinetic_energy_and_motion": "O 76%"}, {"frequency_cm-1": 146, "symmetry": "E", "area_percent_of_strongest": 1, "kinetic_energy_and_motion": "O 69%"}, {"frequency_cm-1": 160, "symmetry": "A", "area_percent_of_strongest": 6, "kinetic_energy_and_motion": "O 74%"}, {"frequency_cm-1": 166, "symmetry": "A", "area_percent_of_strongest": 4, "kinetic_energy_and_motion": "O 61%, Ta 20%"}, {"frequency_cm-1": 171, "symmetry": "E", "area_percent_of_strongest": 1, "kinetic_energy_and_motion": "O 69%, Ta 17%"}, {"frequency_cm-1": 174, "symmetry": "A", "area_percent_of_strongest": "<1", "kinetic_energy_and_motion": "O 75%"}, {"frequency_cm-1": 200, "symmetry": "A", "area_percent_of_strongest": 4, "kinetic_energy_and_motion": "O 86%; turns PO₄ groups"}, {"frequency_cm-1": 202, "symmetry": "E", "area_percent_of_strongest": 2, "kinetic_energy_and_motion": "O 60%, Ta 31%"}, {"frequency_cm-1": 207, "symmetry": "E", "area_percent_of_strongest": "<1", "kinetic_energy_and_motion": "O 69%"}, {"frequency_cm-1": 210, "symmetry": "A", "area_percent_of_strongest": "<1", "kinetic_energy_and_motion": "O 49%, Ta 46%"}, {"frequency_cm-1": 226, "symmetry": "A", "area_percent_of_strongest": "<1", "kinetic_energy_and_motion": "O 81%"}, {"frequency_cm-1": 231, "symmetry": "E", "area_percent_of_strongest": 2, "kinetic_energy_and_motion": "O 66%, Ta 24%"}, {"frequency_cm-1": 257, "symmetry": "A", "area_percent_of_strongest": "<1", "kinetic_energy_and_motion": "O 70%, Ta 26%"}, {"frequency_cm-1": 258, "symmetry": "E", "area_percent_of_strongest": 1, "kinetic_energy_and_motion": "O 72%, P 16%; shifts PO₄ groups"}, {"frequency_cm-1": 278, "symmetry": "A", "area_percent_of_strongest": 3, "kinetic_energy_and_motion": "O 83%"}, {"frequency_cm-1": 293, "symmetry": "E", "area_percent_of_strongest": 4, "kinetic_energy_and_motion": "O 91%; turns PO₄ groups"}, {"frequency_cm-1": 303, "symmetry": "E", "area_percent_of_strongest": 3, "kinetic_energy_and_motion": "O 79%"}, {"frequency_cm-1": 309, "symmetry": "A", "area_percent_of_strongest": 8, "kinetic_energy_and_motion": "O 76%; shifts PO₄ groups"}, {"frequency_cm-1": 318, "symmetry": "E", "area_percent_of_strongest": 1, "kinetic_energy_and_motion": "O 86%"}, {"frequency_cm-1": 337, "symmetry": "A", "area_percent_of_strongest": "<1", "kinetic_energy_and_motion": "O 91%; turns PO₄ groups"}, {"frequency_cm-1": 346, "symmetry": "E", "area_percent_of_strongest": 5, "kinetic_energy_and_motion": "O 89%"}, {"frequency_cm-1": 366, "symmetry": "A", "area_percent_of_strongest": 10, "kinetic_energy_and_motion": "O 86%"}, {"frequency_cm-1": 380, "symmetry": "E", "area_percent_of_strongest": "<1", "kinetic_energy_and_motion": "O 96%; bends PO₄ groups"}, {"frequency_cm-1": 396, "symmetry": "E", "area_percent_of_strongest": "<1", "kinetic_energy_and_motion": "O 97%; bends PO₄ groups"}, {"frequency_cm-1": 416, "symmetry": "E", "area_percent_of_strongest": 4, "kinetic_energy_and_motion": "O 96%; bends PO₄ groups"}, {"frequency_cm-1": 420, "symmetry": "A", "area_percent_of_strongest": 2, "kinetic_energy_and_motion": "O 96%; bends PO₄ groups"}, {"frequency_cm-1": 424, "symmetry": "A", "area_percent_of_strongest": 1, "kinetic_energy_and_motion": "O 96%; bends PO₄ groups"}, {"frequency_cm-1": 430, "symmetry": "A", "area_percent_of_strongest": 1, "kinetic_energy_and_motion": "O 95%; bends PO₄ groups"}, {"frequency_cm-1": 432, "symmetry": "E", "area_percent_of_strongest": 5, "kinetic_energy_and_motion": "O 95%; bends PO₄ groups"}, {"frequency_cm-1": 457, "symmetry": "A", "area_percent_of_strongest": "<1", "kinetic_energy_and_motion": "O 89%; bends PO₄ groups"}, {"frequency_cm-1": 541, "symmetry": "E", "area_percent_of_strongest": "<1", "kinetic_energy_and_motion": "O 61%, P 38%; bends PO₄ groups"}, {"frequency_cm-1": 549, "symmetry": "A", "area_percent_of_strongest": 1, "kinetic_energy_and_motion": "O 64%, P 34%; bends PO₄ groups"}, {"frequency_cm-1": 559, "symmetry": "A", "area_percent_of_strongest": 3, "kinetic_energy_and_motion": "O 66%, P 33%; bends PO₄ groups"}, {"frequency_cm-1": 563, "symmetry": "E", "area_percent_of_strongest": 1, "kinetic_energy_and_motion": "O 58%, P 40%; bends PO₄ groups"}, {"frequency_cm-1": 574, "symmetry": "E", "area_percent_of_strongest": "<1", "kinetic_energy_and_motion": "O 62%, P 36%; bends PO₄ groups"}, {"frequency_cm-1": 587, "symmetry": "E", "area_percent_of_strongest": "<1", "kinetic_energy_and_motion": "O 61%, P 35%; bends PO₄ groups"}, {"frequency_cm-1": 588, "symmetry": "A", "area_percent_of_strongest": 3, "kinetic_energy_and_motion": "O 63%, P 35%; bends PO₄ groups"}, {"frequency_cm-1": 598, "symmetry": "A", "area_percent_of_strongest": 1, "kinetic_energy_and_motion": "O 54%, P 42%; bends PO₄ groups"}, {"frequency_cm-1": 625, "symmetry": "E", "area_percent_of_strongest": 1, "kinetic_energy_and_motion": "O 60%, P 38%; bends PO₄ groups"}, {"frequency_cm-1": 628, "symmetry": "A", "area_percent_of_strongest": "<1", "kinetic_energy_and_motion": "O 58%, P 41%; bends PO₄ groups"}, {"frequency_cm-1": 644, "symmetry": "E", "area_percent_of_strongest": "<1", "kinetic_energy_and_motion": "O 62%, P 34%; bends PO₄ groups"}, {"frequency_cm-1": 654, "symmetry": "A", "area_percent_of_strongest": 1, "kinetic_energy_and_motion": "O 62%, P 34%; bends PO₄ groups"}, {"frequency_cm-1": 918, "symmetry": "E", "area_percent_of_strongest": 7, "kinetic_energy_and_motion": "O 65%, P 35%; stretches P–O antisymmetrically"}, {"frequency_cm-1": 927, "symmetry": "A", "area_percent_of_strongest": 1, "kinetic_energy_and_motion": "O 65%, P 35%; stretches P–O antisymmetrically"}, {"frequency_cm-1": 942, "symmetry": "E", "area_percent_of_strongest": 2, "kinetic_energy_and_motion": "O 66%, P 34%; stretches P–O antisymmetrically"}, {"frequency_cm-1": 952, "symmetry": "A", "area_percent_of_strongest": 1, "kinetic_energy_and_motion": "O 64%, P 36%; stretches P–O antisymmetrically"}, {"frequency_cm-1": 957, "symmetry": "E", "area_percent_of_strongest": 8, "kinetic_energy_and_motion": "O 70%, P 30%; stretches P–O antisymmetrically"}, {"frequency_cm-1": 972, "symmetry": "E", "area_percent_of_strongest": 14, "kinetic_energy_and_motion": "O 72%, P 28%; stretches P–O antisymmetrically"}, {"frequency_cm-1": 1035, "symmetry": "E", "area_percent_of_strongest": "<1", "kinetic_energy_and_motion": "O 91%; stretches P–O"}, {"frequency_cm-1": 1041, "symmetry": "A", "area_percent_of_strongest": "<1", "kinetic_energy_and_motion": "O 92%; stretches P–O"}, {"frequency_cm-1": 1071, "symmetry": "E", "area_percent_of_strongest": 2, "kinetic_energy_and_motion": "O 95%; stretches P–O"}, {"frequency_cm-1": 1095, "symmetry": "A", "area_percent_of_strongest": "<1", "kinetic_energy_and_motion": "O 90%; stretches P–O"}, {"frequency_cm-1": 1101, "symmetry": "E", "area_percent_of_strongest": 4, "kinetic_energy_and_motion": "O 63%, P 37%; stretches P–O antisymmetrically"}, {"frequency_cm-1": 1113, "symmetry": "A", "area_percent_of_strongest": "<1", "kinetic_energy_and_motion": "O 70%, P 30%; stretches P–O"}, {"frequency_cm-1": 1152, "symmetry": "E", "area_percent_of_strongest": 14, "kinetic_energy_and_motion": "O 61%, P 39%; stretches P–O antisymmetrically"}, {"frequency_cm-1": 1198, "symmetry": "A", "area_percent_of_strongest": 2, "kinetic_energy_and_motion": "O 71%, P 29%; stretches P–O antisymmetrically"}, {"frequency_cm-1": 1212, "symmetry": "A", "area_percent_of_strongest": "<1", "kinetic_energy_and_motion": "O 73%, P 27%; stretches P–O antisymmetrically"}, {"frequency_cm-1": 1250, "symmetry": "A", "area_percent_of_strongest": 100, "kinetic_energy_and_motion": "O 63%, P 37%; stretches P–O antisymmetrically"}], "optical_modes_by_where_symmetry_allows_them": {"Raman and infrared": "33A + 33E"}, "mean_electronic_permittivity": 3.23}, "ground_state": {"method": "r²SCAN", "program": "dft", "energy_above_hull_meV_per_atom": 0, "magnetic_order": "none"}, "notes_on_the_results": {"notes": ["In the vibration at 1250 cm⁻¹, with the largest move of an atom taken as 0.1 Å, the first-order changes of length include −0.11 to +0.17 Å for P–O (1.49 to 1.55 Å long, and changing most at 1.49), +0.01 to +0.07 Å for Ta–O (1.94 to 2.00 Å long, and changing most at 1.94) and −0.08 to −0.07 Å for Sb–O (2.20 to 2.29 Å long, and changing most at 2.29).", "For the three strongest lines, the sites with at least 15% of the kinetic energy are: O4 (25%) and P2 (24%) in the A line at 1250 cm⁻¹; O4 (36%) and O3 (32%) in the A line at 77 cm⁻¹; O3 (27%), P2 (26%) and O2 (22%) in the E line at 972 cm⁻¹. An element's sites are numbered in the structure's order.", "With a least direct gap of only 2.71 eV in r²SCAN, the Raman strengths are rough, and in our test a gap of 1.2 eV gave ZnO the wrong strongest line. They grow fast as a gap narrows, so any error in the gap shows in them, and a laser of 2.33 eV that is near the real gap, or above it, gives other strengths, by resonance."]}, "run_times": {"this_property": ["r²SCAN DFPT Γ-point phonons, permittivity and Born charges with their ground state (34 atoms, 3×3×3 k-mesh, further k-points of its own for the field's response): 2.8 min on 16 vCPUs (Intel Xeon).", "r²SCAN DFPT Raman tensors and χ⁽²⁾ with their ground state (34 atoms, 3×3×3 k-mesh, further k-points of its own for the field's response): 4.8 min on 16 vCPUs (Intel Xeon).", "Together these used 2.0 vCPU-hours."]}}